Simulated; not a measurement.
{"formula": "CaY3Pt2", "space_group": "Pmc2_1", "property": "orbital make-up of the electronic states", "method": {"name": "r²SCAN, with Löwdin's projections of the states", "program": "our DFT code", "known_error": "In our tests on 61 crystals, our DFT code and VASP agreed within 0.05 eV on a centre and 1 point on a share nine times in ten, but another choice of orbitals often changes a share by 10 to 60% of itself, and typically moves a centre by 0.1 eV, or by 0.3 for an early metal's d and 0.7 for a metal's p."}, "notes": ["Our DFT code projects the states on free atoms' orbitals, made orthogonal by Löwdin's method, and our own script averages over energy, so counts and shares are approximate.", "A shell's centre is the mean energy of the middle 80% of its filled states, over all its element's atoms, and its marks are the means around their 10% and 90% points. Its count includes its share of the bonds, so a formally empty shell has one too.", "Energies are from the Fermi level, and states are counted down to −12 eV, or −17 for Y 4d. A shell may have gaps between its marks, so its centre is a mean and needn't be a level. Weight in a distant band can pull a mark far out, and the centre too.", "Densities of states are of both spins, and are converged to about 5%, except beside narrow peaks and in dips. Those at the Fermi level are averaged over about 0.1 eV, so beside a steep edge they take in its tail.", "The rest of the states lies in shells that aren't named, such as most elements' outer s, or in no orbital, as between the atoms. Most metals' empty p shells aren't projected on, so their neighbours' counts and shares take in part of that weight.", "The empty d shell of Ca is projected on for the shares, and not for the counts.", "The d shells of Ca and Y are wide enough to take in part of the neighbours' states, so their weight in the filled states and at the Fermi level can be too high.", "These states are calculated without spin–orbit coupling, which would split Pt 5d."], "values": {"filled_shells": {"Y 4d": {"electrons_per_atom": 2.1, "centre_eV": -1.93, "lower_mark_eV": -4.0, "upper_mark_eV": -0.1}, "Pt 5d": {"electrons_per_atom": 9.0, "centre_eV": -3.43, "lower_mark_eV": -3.8, "upper_mark_eV": -3.1}}, "states_at_the_fermi_level_per_eV_per_atom": 0.97, "mean_states_per_eV_per_atom_in_ranges_from_the_fermi_level": {"−1.5 to 0 eV": 0.59, "−0.3 to 0 eV": 1.03, "0 to 0.3 eV": 0.81, "0 to 1.5 eV": 0.71}, "shares_at_the_fermi_level_percent": {"Y 4d": 63, "Ca 3d": 9, "Pt 5d": 5, "the rest": 24}, "states_at_the_fermi_level_per_eV_per_atom_of_its_element": {"Ca 3d": 0.53, "Y 4d": 1.22, "Pt 5d": 0.14}}, "structure": {"cell": {"a": 4.787, "b": 8.781, "c": 7.259}, "sites": [["Ca", "2a", 0, 0.083, 0], ["Y", "2a", 0, 0.3318, 0.3688], ["Y", "2b", 0.5, 0.1718, 0.6585], ["Y", "2b", 0.5, 0.4202, 0.0247], ["Pt", "2a", 0, 0.3523, 0.7603], ["Pt", "2b", 0.5, 0.1641, 0.2665]], "relaxed_in": "r²SCAN", "starting_structure": "a calculated one from the Alexandria database"}, "ground_state": {"method": "r²SCAN", "program": "our DFT code", "energy_above_hull_meV_per_atom": 19, "magnetic_order": "none"}, "notes_on_the_results": {"notes": ["Within 1.5 eV of the Fermi level the density of states, per eV and atom and averaged over about 0.1 eV, is highest (1.46) at the upper end of that range. Within 1.5 eV of the Fermi level it is lowest (0.23) at +1.20 eV."]}, "run_times": {"this_property": ["Our DFT code, r²SCAN single point with density of states, 2 runs (12 atoms, 160 k-points, 1,008-point k-mesh for the density of states): 73 to 75 s each on 16 vCPUs (AMD EPYC).", "Of these, the runs added for the analysis of the shells (methods run: r²SCAN) used 20 vCPU-minutes.", "Of these, the runs added for the analysis of the Fermi level (methods run: r²SCAN) used 19 vCPU-minutes.", "A calculation may also rest on runs that weren't added for it."]}}